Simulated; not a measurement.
{"formula": "LaRhZn2", "space_group": "Pmmn", "property": "Bader charges", "method": {"name": "r²SCAN, with Bader's analysis of the density", "program": "our DFT code", "known_error": "In our tests on over 100 crystals, our DFT code's and VASP's mean charges of an element differed by 0.01 e in the median, and by about 0.3 e at most, in perchlorates, where our DFT code's match a calculation with all the electrons."}, "notes": ["A Bader charge is not an oxidation state: in a salt it's usually smaller, and in an alloy it also counts how the atoms share the space.", "Our own script averages the atoms' charges, and gives any maximum of the density on a bond between two like atoms of a non-metal or metalloid to those atoms.", "Electrons between the atoms, as in an electride, count as an atom's unless the density has a maximum there."], "caution": "The crystal's structure or ground state is in some doubt; see the notes after the results.", "structure": {"origin_choice": 2, "cell": {"a": 4.586, "b": 5.25, "c": 6.435}, "sites": [["La", "2a", 0.25, 0.25, 0.0995], ["Rh", "2b", 0.25, 0.75, 0.2779], ["Zn", "4e", 0.25, 0.0085, 0.621]], "relaxed_in": "r²SCAN", "starting_structure": "a calculated one from the Alexandria database"}, "values": {"mean_charges_e": {"La": 1.32, "Rh": -1.22, "Zn": -0.05}, "mean_basin_volumes_Å3": {"La": 22.5, "Rh": 22.7, "Zn": 16.1}}, "ground_state": {"method": "r²SCAN", "program": "our DFT code", "energy_above_hull_meV_per_atom": 90, "magnetic_order": "none"}, "notes_on_the_results": {"notes": ["The remaining notes are on the crystal's structure and ground state.", "The crystal lies 90 meV per atom above another structure of this formula, one from our own calculations in space group Pnma."]}, "run_times": {"this_property": ["Our DFT code, r²SCAN single point with Bader charges (8 atoms, 560 k-points): 52 s on 4 vCPUs (Intel Xeon)."]}}